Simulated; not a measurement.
{"formula": "Cu4MnSe4", "space_group": "I-42m", "property": "relaxed structure and formation energy", "method": {"name": "r²SCAN", "program": "dft", "known_error": "On magnetic metals in our tests, it missed measured formation enthalpies by 0.08 eV per atom and volumes by 2% on average. Its competing phases and elements may have used any of our builds. Put on one zero, their energies agreed within 0.13 meV per atom in nine of ten, but about one magnetic run in fifty ended in another state."}, "notes": ["A learned potential took the relaxation's first steps, and DFT finished it. No distortion of lower symmetry was looked for, except any that an order of spins or orbitals brings, so the crystal may be unstable against one.", "The hull is built from a list of measured and predicted phases of these elements, in the same method. Most of those were relaxed by a learned potential and then loosely by DFT, which in a few left the potential's cell as it was.", "In our tests the cohesive energies of 22 transition metals missed by 0.4 eV per atom on average, and a compound carries its elements' errors in proportion.", "The states at the Fermi level are averaged over about 0.1 eV.", "A label such as Cu1 counts that element's sites, in the structure's order.", "The formation energy is relative to fcc Cu, antiferromagnetic δ-Mn (lower in r²SCAN than its usual form) and trigonal Se.", "Our list of phases has no other structure of this formula, so none was compared.", "r²SCAN can give a metal moments that are too large, or that the real one lacks, and can choose the wrong order."], "values": {"formation_energy_eV_per_atom": -0.342, "energy_above_hull_meV_per_atom": 21, "cohesive_energy_eV_per_atom": 3.56, "band_gap_eV": 0.0, "states_at_fermi_level_per_eV_per_atom": 0.47, "unenhanced_sommerfeld_coefficient_mJ_per_K2_per_mol_of_atoms": 1.11, "density_g_per_cm3": 5.95, "volume_Å3_per_atom": 19.39, "magnetic_order": "ferromagnetic", "kind_of_order_is_decided_in_this_method": true, "net_moment_μB_per_formula_unit": 3.13, "dimensions_of_bonding": 3, "is_polar": false, "nearest_neighbours_Å": {"Cu–Se": 2.4, "Mn–Se": 2.47}, "neighbours": {"Cu1": "4 Se at 2.43 Å and 2 Mn at 2.78 Å [CuSe₄ tetrahedron]", "Cu2": "4 Se (2 at 2.40 and 2 at 2.43 Å) and 1 Mn at 2.73 Å [CuSe₄ tetrahedron, angles 105 to 114°]", "Mn": "4 Se at 2.47 Å and 6 Cu (2 at 2.73 and 4 at 2.78 Å) [MnSe₄ tetrahedron]", "Se": "4 Cu (1 at 2.40 and 3 at 2.43 Å) and 1 Mn at 2.47 Å"}, "shortest_distances_of_other_pairs_Å": {"Cu–Cu": 3.9}, "lowest_mixture_of_other_formulas": [{"formula": "Cu3Se2", "space_group": "P-42_1m", "share_of_atoms": 0.694, "formation_energy_eV_per_atom": -0.191, "structure_is_from": "the Materials Project"}, {"formula": "CuMn2Se4", "space_group": "Fd-3m", "share_of_atoms": 0.194, "formation_energy_eV_per_atom": -0.651, "structure_is_by_analogy": true}, {"formula": "MnSe", "space_group": "F-43m", "share_of_atoms": 0.111, "formation_energy_eV_per_atom": -0.94, "structure_is_from": "the Materials Project"}], "energy_above_that_mixture_meV_per_atom": 21}, "structure": {"cell": {"a": 5.568, "c": 11.256}, "sites": [["Cu", "4c", 0, 0.5, 0], ["Cu", "4e", 0, 0, 0.2423], ["Mn", "2a", 0, 0, 0], ["Se", "8i", 0.244, 0.244, 0.3739]], "relaxed_in": "r²SCAN", "before_relaxation": {"source": "a calculated one from the Alexandria database", "space_group": "I-42m", "cell": {"a": 5.612, "c": 11.303}, "sites": [["Cu", "4c", 0, 0.5, 0], ["Cu", "4e", 0, 0, 0.2425], ["Mn", "2a", 0, 0, 0], ["Se", "8i", 0.2467, 0.2467, 0.3751]]}}, "notes_on_the_results": {"notes": ["Through its 4 Se, Cu1 shares edges with 2 Mn, and corners with 12 Cu (Cu–Se–Cu 108 to 112°). Through its 4 Se, Cu2 shares an edge with 1 Mn, and corners with 12 Cu (Cu–Se–Cu 108 to 112°) and 2 Mn. Through its 4 Se, Mn shares edges with 6 Cu, and corners with 4 Cu.", "The MnSe in the mixture lies 40 meV per atom below its usual form, which is in space group Fm-3m (COD 1541251).", "The relaxed crystal is itself among the listed phases, one from Alexandria."]}, "run_times": {"relaxation_and_ground_state": ["The learned potential PET-OMat, first guess at the structure, which DFT may not use (9 atoms): 7 s on 4 vCPUs (Intel Xeon).", "r²SCAN single point, 8 runs (spin-polarised): from 7 s (9 atoms, 75 k-points, light settings) to 94 s (18 atoms, 128 k-points, light settings) on 4 vCPUs, summing to 3.3 min.", "r²SCAN single point, 6 runs (spin-polarised): from 12 s (9 atoms, 600 k-points) to 2.9 min (36 atoms, 216 k-points) on 16 vCPUs, summing to 7.3 min.", "r²SCAN relaxation (9 atoms, 245 k-points, spin-polarised, 5 steps): 30 s on 4 vCPUs (AMD EPYC).", "r²SCAN relaxation, 2 runs (spin-polarised, 4 steps): 69 s (18 atoms, 128 k-points) and 2.4 min (36 atoms, 64 k-points) on 16 vCPUs (AMD EPYC).", "r²SCAN single point with band energies, 2 runs (9 atoms, 864 k-points, spin-polarised): 37 s (bands at 114 k-points) and 56 s (bands at 19 k-points) on 16 vCPUs.", "Together these used 3.6 vCPU-hours."]}}